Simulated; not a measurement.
{"formula": "Ba4InPu3O12", "space_group": "Im-3m", "property": "band gap", "method": {"name": "HSE06, without phonons or spin–orbit coupling", "program": "dft"}, "notes": ["HSE06 exaggerates a metal's splitting of the spins, and can make a half-metal of one that really has no such gap, or no moments.", "The calculation keeps the crystal's symmetry, so it could miss a gap that needs orbitals or charges to order, or atoms to pair.", "The remaining notes are on the crystal's structure and ground state.", "A partly filled 5f shell has several states in r²SCAN, and a calculation can end in one that is up to 0.1 eV per atom above the lowest, with another gap and another ranking of the magnetic orders.", "r²SCAN can give a metal moments that are too large, or that the real one lacks, and can choose the wrong order."], "caution": "Some of these results are doubtful; see the notes after them.", "values": {"band_gap_eV": 0.0, "gap_of_one_spin_eV": 5.36}, "structure": {"cell": {"a": 8.68}, "sites": [["Ba", "8c", 0.25, 0.25, 0.25], ["In", "2a", 0, 0, 0], ["Pu", "6b", 0, 0.5, 0.5], ["O", "12d", 0.25, 0, 0.5], ["O", "12e", 0.2515, 0, 0]], "relaxed_in": "r²SCAN", "starting_structure": "a calculated one from the Alexandria database"}, "ground_state": {"method": "r²SCAN", "program": "dft", "energy_above_hull_meV_per_atom": 32, "band_gap_eV": 0.0, "band_gap_with_spin_orbit_eV": 0.0, "magnetic_order": "ferromagnetic"}, "notes_on_the_results": {"notes": ["It is a half-metal in HSE06: the minority spin has a gap of 5.36 eV, with the Fermi level about 1.7 eV above the gap's lower edge.", "In r²SCAN it is a half-metal too.", "The remaining notes are on the crystal's structure and ground state.", "The ground state's moments on plutonium are the spins alone, without the orbital moments that spin–orbit coupling brings. The real moments on plutonium, and their order, may be quite different, or they may vanish.", "A distortion to a lower symmetry strains the crystal by up to 0.2% and shifts atoms by up to 0.01 Å, which is averaged out in the structure that is given.", "The ground state's Fermi level lies about 0.2 eV below a gap of about 0.4 eV, with 1 hole between them for every 20 atoms. r²SCAN puts the filled 5f levels of plutonium too high and the empty ones too low, which can close a gap, and then makes its magnetic order unreliable. Such salts are usually insulators, so the real crystal may well have a gap."], "on_the_method": {"known_error": "In our tests HSE06 and r²SCAN disagreed on which magnets are half-metals, as on Co₂MnSi and Co₂FeSi, and we have no test of one spin's gap against measurement."}}, "run_times": {"this_property": ["HSE06 single point with band energies (20 atoms, 54 k-points, bands at 6 k-points, spin-polarised): 14 min on 16 vCPUs (Intel Xeon).", "HSE06 single point with band energies (20 atoms, 54 k-points, bands at 6 k-points, spin-polarised): 7.5 min on 32 vCPUs (Intel Xeon).", "PBEsol+U single point, 3 runs (20 atoms, 2×2×2 k-mesh, spin-polarised): 15 to 20 s each on 4 vCPUs (Intel Xeon), summing to 50 s.", "PBEsol+U search for the lowest filling of the orbitals (20 atoms, 2×2×2 k-mesh, spin-polarised, light settings): 3.2 min on 4 vCPUs (Intel Xeon).", "Together these used 7.9 vCPU-hours."]}}